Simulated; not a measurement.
{"formula": "Rb2Os3TaO12", "space_group": "R-3m", "property": "band gap", "method": {"name": "HSE06, without phonons or spin–orbit coupling", "program": "dft", "known_error": "In our one test on a magnet of a 4d or 5d metal HSE06's gap was about 2 eV wider than the measured one, and in 44 magnetic insulators of 3d metals it missed by 0.7 eV on average."}, "notes": ["Whether the gap is direct is judged in the zone of the magnetic cell, which is twice as large as the crystal's primitive cell and folds its bands.", "HSE06 with spin–orbit coupling isn't set up here for magnets.", "Spin–orbit coupling, which is left out, may change this gap.", "The remaining notes are on the crystal's structure and ground state.", "The ground state's band edges weren't searched for again with spin–orbit coupling, so its gap with that may be too wide. The ground state's two gaps alone don't show whether spin–orbit coupling has inverted the bands.", "The magnetic orders were compared without spin–orbit coupling, which is strong on Os, and can change which is lowest.", "r²SCAN can choose the wrong magnetic order, or give one to a crystal that really has none."], "caution": "Some of these results are doubtful; see the notes after them.", "structure": {"cell": {"a": 7.167, "c": 17.94}, "sites": [["Rb", "6c", 0, 0, 0.3778], ["Os", "9d", 0.5, 0, 0.5], ["Ta", "3a", 0, 0, 0], ["O", "18h", 0.1277, 0.8723, 0.1842], ["O", "18h", 0.1304, 0.8696, 0.9372]], "relaxed_in": "r²SCAN", "starting_structure": "a calculated one from the Alexandria database"}, "values": {"band_gap_eV": 0.97, "gap_type": "indirect, but nearly direct", "least_direct_gap_eV": 0.98, "band_gap_with_spin_orbit_eV": null}, "ground_state": {"method": "r²SCAN", "program": "dft", "energy_above_hull_meV_per_atom": 18, "band_gap_eV": 0.17, "band_gap_with_spin_orbit_eV": 0.06, "magnetic_order": "antiferromagnetic"}, "notes_on_the_results": {"notes": ["HSE06 can hold up moments and open a false gap in a compound of a 4d or 5d metal that is really a metal, as many ruthenates and molybdates are.", "The remaining notes are on the crystal's structure and ground state.", "In its magnetic order, a distortion strains the crystal by up to 0.4% and shifts atoms by up to 0.09 Å, which is averaged out in the structure that is given."]}, "run_times": {"this_property": ["HSE06 single point with band energies, 3 runs (36 atoms, 15 k-points, spin-polarised): from 1.8 min (bands at 5 k-points) to 2.6 min (bands at 8 k-points) on 16 vCPUs (AMD EPYC), summing to 6.9 min.", "PBEsol+U single point, 6 runs (36 atoms, 4 k-points, spin-polarised): 12 to 21 s each on 4 vCPUs, summing to 1.7 min.", "PBEsol+U search for the lowest filling of the orbitals (36 atoms, 4 k-points, spin-polarised, light settings): 1.9 min on 4 vCPUs (AMD EPYC).", "Together these used 2.1 vCPU-hours."]}}